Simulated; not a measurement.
{"formula": "Y2Ag2Ga3", "space_group": "Cmcm", "property": "plasma frequency and Fermi velocity", "method": {"name": "r²SCAN", "program": "The DFT code and BoltzTraP2 26.3.1", "known_error": "In our tests on 28 metals, its plasma frequencies missed the measured ones by 13% in the median and were mostly too high, most of all in the magnets Fe and FeSn, at 1.7 and 2.6 times the measured."}, "notes": ["BoltzTraP2 interpolated the bands from 925 irreducible k-points. The sums over the Fermi surface are at 300 K, without spin–orbit coupling. The plasma frequency is Drude's, unscreened. All electrons are taken to have one mean free path λ, which isn't calculated. Correlations that make electrons heavier are left out."], "structure": {"cell": {"a": 4.233, "b": 18.68, "c": 7.256}, "sites": [["Y", "4c", 0, 0.0547, 0.25], ["Y", "4c", 0, 0.8454, 0.25], ["Ag", "8f", 0, 0.3131, 0.5551], ["Ga", "4c", 0, 0.2261, 0.25], ["Ga", "8f", 0, 0.4429, 0.0779]], "relaxed_in": "r²SCAN", "starting_structure": "a calculated one from the Alexandria database"}, "values": {"plasma_frequency_eV": 3.39, "rms_fermi_velocity_1e5_m_per_s": 3.7, "resistivity_times_mean_free_path_1e-16_ohm_m2": 17.9, "lowest_plasma_frequency_eV": 2.77, "highest_plasma_frequency_eV": 4.34, "resistivity_times_mean_free_path_along_best_axis_1e-16_ohm_m2": 11.6, "resistivity_times_mean_free_path_along_worst_axis_1e-16_ohm_m2": 25.6}, "ground_state": {"method": "r²SCAN", "program": "dft", "energy_above_hull_meV_per_atom": 43, "magnetic_order": "none"}, "notes_on_the_results": {"notes": ["The plasma frequency is 4.34 eV along a, 2.81 along b and 2.77 along c, with a root mean square of 3.39. On their own k-mesh, these sums have 0.66 states per eV and atom at the Fermi level.", "The resistivity times λ is 11.6 × 10⁻¹⁶ Ω m² along a, 23.6 along b and 25.6 along c, with a harmonic mean of 17.9."]}, "run_times": {"this_property": ["r²SCAN single point with band energies, 7 runs (14 atoms, 162 k-points): from 13 s (bands at 62 k-points) to 38 s (bands at 925 k-points) on 16 vCPUs (AMD EPYC), summing to 3.2 min.", "BoltzTraP2, band interpolation and Boltzmann transport, 4 runs (14 atoms, 9 bands): from 3 s (62 irreducible k-points) to 7 s (925 irreducible k-points) on 4 vCPUs (AMD EPYC), summing to 18 s.", "Together these used 52 vCPU-minutes."]}}